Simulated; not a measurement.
{"formula": "CoTi4(PO4)6", "space_group": "R-3", "property": "lattice thermal conductivity", "of": {"temperature_K": 300}, "method": {"name": "the phonons' Boltzmann equation with three-phonon, four-phonon and isotope scattering but none by spins, and wave-like tunnelling between branches, on forces from r²SCAN+U", "program": "The DFT code, phono3py 4.13 and FourPhonon 1.3, with our own scripts for the force constants", "known_error": "In our test of r²SCAN near 300 K on 44 crystals that are bonded in three dimensions, it lay typically 13% above single crystals' measured values and 50% above polycrystals', and one in ten was off by a factor of 2. None of those was a metal or a magnet, or held hydrogen."}, "notes": ["The crystal is taken as perfectly ordered, and any mixing of its elements on one kind of site, as in a solid solution, would usually lower the conductivity, and greatly if their masses differ widely.", "The conductivity is a mean over directions, for the perfect lattice as it is at 0 K, whether or not that survives to this temperature.", "The force constants were fitted to the forces in 48 randomly displaced supercells, with Born charges found by perturbation theory with PBEsol+U, on the crystal as relaxed in that, with a U of 3.32 eV on Co.", "The strongest bonds set the cubic forces' share, which says little of a loosely held atom.", "The carriers' medians are weighted by the heat that each mode carries, and that of the free path needn't be the product of the other two. These medians follow whichever modes still carry the heat, so more scattering can raise them.", "Branches are counted from the lowest at each wavevector.", "The phonons' mesh has 225 wavevectors, and a listed mode's share of the heat is that of all its equivalent wavevectors together. The modes nearest Γ also stand for the longer waves that the mesh misses, so their shares, and those of the lowest frequencies, depend on the mesh. The four-phonon rates are sampled at random, so the lifetime and share of a mode that is scattered mostly that way can be far off.", "Tunnelling between branches is in the conductivity, and is left out of the shares of the heat and of the medians.", "An element's sites are numbered in the order in which the structure lists them.", "The heat capacity and the diffusivity too are the vibrations' alone.", "Wavevectors q are in the reciprocal axes of the conventional cell.", "The remaining notes are on the crystal's structure and ground state.", "In our tests on oxides, the gap in r²SCAN with a U missed measured ones by 0.5 eV on average, and was about as often too wide as too narrow.", "r²SCAN+U can choose the wrong magnetic order, or give one to a crystal that really has none."], "caution": "Some of these results are doubtful; see the notes after them.", "values": {"conductivity_W_per_m_K": 2.6, "conductivity_by_axis_W_per_m_K": {"a": 2.8, "b": 2.8, "c": 2.3}, "isotopically_pure_conductivity_W_per_m_K": 2.6, "conductivity_in_100_nm_grains_W_per_m_K": 2.1, "conductivity_by_axis_within_one_100_nm_grain_W_per_m_K": {"a": 2.2, "b": 2.2, "c": 1.9}, "frequency_below_which_heat_is_carried_in_100_nm_grains_cm-1": {"50%": 75, "90%": 299}, "percent_of_heat_by_the_lowest_three_branches_in_100_nm_grains": 58, "lattice_thermal_diffusivity_mm2_per_s": 1.2, "isochoric_heat_capacity_MJ_per_m3_K": 2.13, "heat_carriers": {"median_free_path_nm": 26, "median_speed_km_per_s": 3.5, "median_lifetime_ps": 7.7, "percent_of_heat_capacity_that_carries_half_the_heat": 0.42}, "frequency_below_which_heat_is_carried_cm-1": {"50%": 58, "90%": 250}, "percent_of_heat_by_frequency_cm-1": {"0 to 50": 45, "50 to 100": 26, "100 to 150": 9, "150 to 200": 7, "200 to 250": 4, "250 to 300": 3, "300 to 350": 2, "350 to 400": 1, "over 400": 4}, "percent_of_heat_by_branch": {"1": 19, "2": 38, "3": 12, "4": 2, "5": 1, "6": 1, "7 to 105": 28}, "modes_that_carry_the_most_heat": [{"branch": 2, "at": "q = (1/5, 0, 0)", "equivalent_wavevectors": 6, "frequency_cm-1": 42, "speed_km_per_s": 4.6, "lifetime_ps": 25, "percent_of_heat": 14.8}, {"branch": 2, "at": "q = (1/5, 0, 1/3)", "equivalent_wavevectors": 6, "frequency_cm-1": 48, "speed_km_per_s": 4.3, "lifetime_ps": 14, "percent_of_heat": 5.7}, {"branch": 2, "at": "q = (0, 1/5, 1/3)", "equivalent_wavevectors": 6, "frequency_cm-1": 43, "speed_km_per_s": 3.9, "lifetime_ps": 17, "percent_of_heat": 5.7}, {"branch": 3, "at": "q = (0, 0, 1/3)", "equivalent_wavevectors": 2, "frequency_cm-1": 37, "speed_km_per_s": 6.6, "lifetime_ps": 18, "percent_of_heat": 3.9}, {"branch": 1, "at": "q = (1/5, 0, 1/3)", "equivalent_wavevectors": 6, "frequency_cm-1": 43, "speed_km_per_s": 3.8, "lifetime_ps": 12, "percent_of_heat": 3.9}, {"branch": 1, "at": "q = (0, 1/5, 1/3)", "equivalent_wavevectors": 6, "frequency_cm-1": 42, "speed_km_per_s": 3.8, "lifetime_ps": 12, "percent_of_heat": 3.8}, {"branch": 1, "at": "q = (1/5, 0, 0)", "equivalent_wavevectors": 6, "frequency_cm-1": 33, "speed_km_per_s": 3.2, "lifetime_ps": 10, "percent_of_heat": 2.7}, {"branch": 2, "at": "q = (1/5, 0, 2/3)", "equivalent_wavevectors": 6, "frequency_cm-1": 59, "speed_km_per_s": 3.8, "lifetime_ps": 9.5, "percent_of_heat": 2.3}], "heat_capacity_weighted_anharmonic_linewidth_percent_of_frequency": 3.0, "cubic_forces_at_classical_thermal_displacements_percent_of_harmonic": 13, "four_phonon_percent_of_heat_carrying_phonons_scattering": 16, "tunnelling_percent_of_conductivity": 27}, "structure": {"cell": {"a": 8.581, "c": 20.625}, "sites": [["Co", "3a", 0, 0, 0], ["Ti", "6c", 0, 0, 0.1459], ["Ti", "6c", 0, 0, 0.3683], ["P", "18f", 0.0076, 0.292, 0.7462], ["O", "18f", 0.0117, 0.1922, 0.8079], ["O", "18f", 0.0102, 0.1914, 0.6866], ["O", "18f", 0.0219, 0.1965, 0.4187], ["O", "18f", 0.0277, 0.8434, 0.9233]], "relaxed_in": "r²SCAN+U (U = 2.3 eV on Co and 1.4 eV on Ti)", "starting_structure": "a calculated one from the Materials Project"}, "ground_state": {"method": "r²SCAN+U", "program": "dft", "energy_above_hull_meV_per_atom": 0, "magnetic_order": "ferromagnetic", "kind_of_order_is_decided_in_this_method": false}, "notes_on_the_results": {"notes": ["Those differ slightly, which adds to the error of any difference between the runs, and can by itself fail a check.", "The forces are those of the ferromagnetic state that was calculated, at 0 K. Its spins or orbitals then have less symmetry than the crystal, so the fit averages the force constants over their domains, and misses the harmonic forces by 0.2%. Heat that the spins carry is left out, and so is their scattering of phonons. That scattering would lower the lattice's part, above all where the spins are disordered. In our test at 300 K, MnF₂, MnO and MnTe, and NiO and Fe₂O₃ with a U, came out at 0.7 to 1.4 times their measured conductivities, but Cr₂O₃ at 3.4 times.", "The conductivity would be 20% higher without four-phonon scattering, and unchanged in the relaxation-time approximation.", "Our own correction for the longest sound waves, which phono3py's mesh samples poorly, gives 13% of the conductivity.", "The grains' walls are taken to scatter every phonon. The conductivity in grains includes 0.72 W/(m K) of tunnelling, which was calculated again with the walls' scattering added to the modes' widths. The values by axis within one grain include tunnelling.", "Tunnelling isn't calculated again for the mean values without four-phonon scattering and with one isotope of each element, but is held at 0.72 W/(m K).", "By the fitted force constants, the lowest optical mode at Γ is 88 cm⁻¹, moving the atoms mostly perpendicular to c, with 100% of its kinetic energy on O (39% on O3 and 34% on O4); and the lowest mode of the waves that double the cell, at q = (1/2, 0, 1/2), is 55 cm⁻¹, with 63% of its kinetic energy on O (19% on O2 and 19% on O3), 21% on P and 16% on Ti (11% on Ti1). A mode can be low because its atoms are heavy, so these shares needn't show which atom is held most loosely.", "A separate calculation of its harmonic spectrum, by frozen waves, found no imaginary mode at its own wavevectors.", "The remaining notes are on the crystal's structure and ground state.", "The magnetic order is undecided, since the lowest states are too close to rank with confidence. The spins lie 8.5 Å or more apart and hardly couple, so they would be paramagnetic at all but the lowest temperatures."]}, "run_times": {"this_property": ["Drawing of randomly displaced supercells: 3 s on 4 vCPUs (AMD EPYC).", "r²SCAN+U single point, 40 runs (spin-polarised): from 49 s (105 atoms, 2 k-points) to 10 min (175 atoms, 2 k-points) on 16 vCPUs, summing to 3.4 h.", "r²SCAN+U single point, with its SCF unconverged, 9 runs (175 atoms, spin-polarised): from 17 min (2 k-points) to 54 min (4 k-points) on 16 vCPUs (Intel Xeon), summing to 4.8 h.", "r²SCAN+U single point, 9 runs (175 atoms, spin-polarised): from 30 min (2 k-points) to 79 min (4 k-points) on 32 vCPUs, summing to 8.6 h.", "r²SCAN+U single point, 3 runs (spin-polarised): from 26 min to 61 min (both of those: 140 atoms, 2 k-points) on 16 vCPUs (Intel Xeon), summing to 2.0 h.", "PBEsol+U single point, 2 runs (35 atoms, 3×3×3 k-mesh, spin-polarised): 10 to 35 s each on 16 vCPUs.", "PBEsol+U search for the lowest filling of the orbitals (35 atoms, 8 k-points, spin-polarised, light settings): 4.0 min on 4 vCPUs (Intel Xeon).", "PBEsol+U relaxation, 2 runs (35 atoms, spin-polarised): 63 s (3×3×3 k-mesh, 8 steps) and 78 s (108 k-points, 2 steps) on 16 vCPUs (Intel Xeon).", "PBEsol+U single point with band energies, 2 runs (35 atoms, 108 k-points, spin-polarised): 80 s (bands at 29 k-points) and 1.8 min (bands at 120 k-points) on 16 vCPUs (Intel Xeon).", "PBEsol+U DFPT permittivity and Born charges with their ground state (35 atoms, 60 k-points, further k-points of its own for the field's response, spin-polarised): 15 min on 16 vCPUs (Intel Xeon).", "phono3py and FourPhonon, phonon Boltzmann transport with three-phonon scattering and randomly sampled four-phonon processes, after a fit of force constants to given forces (35 atoms, 225 three-phonon q-points): 8.0 min on 16 vCPUs (Intel Xeon).", "Together these used 448 vCPU-hours."]}}